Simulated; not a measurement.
{"reaction": "Pt(acnac)2 → Pt(acnac) + acnac", "what": "Loss of acnac from bis(4-methylamino-3-penten-2-onato)platinum as a radical, in the gas", "ligands": {"acnac": "4-methylamino-3-penten-2-onato"}, "about": "Each species is calculated as one uncharged molecule in vacuum, in its lowest form found, whatever its form in a real solid, liquid or vapour. Molecules are chosen to fill series, and some have never been made.", "series": ["Loss of acnac from M(acnac)2 as a radical, in the gas", "Loss of X from PtX2 as a radical, in the gas"], "method": {"program": "The DFT code, in Gaussian basis sets, with all electrons and scalar relativity (X2C).", "structures": "Shapes, conformers and spins were searched with the learned potential OrbMol-v2. The lowest few of each spin were then relaxed in PBE0-D3(BJ), which also gave the harmonic vibrations. That used x2c-TZVPPall on C and H, and the energies' basis on other atoms.", "energies": "Single points on those structures, each with a search for lower electronic states, in x2c-TZVPPall (quadruple zeta from K on) with added diffuse functions, and with no counterpoise correction. Open shells are unrestricted, and so is a singlet where that lowers it. Each species has the spin that is lowest in ωB97M-V, which is the main method. ωB97M(2) is a double hybrid. Its second-order term can fail badly for a partly filled d shell, above all in the first row.", "CCSD(T)": "On restricted Hartree–Fock orbitals, in x2c-TZVPPall, plus MP2's change on going to x2c-QZVPPall with added diffuse functions. Hf to Hg instead have cc-pwCVTZ-PP and cc-pwCVQZ-PP, with core potentials. The valence is correlated, with any shells just under it, and the rest is frozen. It isn't extrapolated to a complete basis.", "thermal_terms": "An ideal gas at 1 bar, of rigid rotors with PBE0-D3(BJ)'s unscaled harmonic vibrations. The entropy of modes under about 100 cm⁻¹ is damped by Grimme's formula. Only one conformer counts, so entropies and free energies of floppy molecules are rough. All the methods share these terms, and the spin–orbit shift.", "charges_and_bond_orders": "Intrinsic charges and spin populations come from the DFT code's own form of intrinsic atomic orbitals, and bond orders are Wiberg–Mayer indices in similar orbitals.", "spin_orbit_coupling": "Its shift is that of self-consistent two-component PBE0, in a triple-zeta basis with spin–orbit core potentials on heavy atoms. A light degenerate radical has its first-order lowering instead, and a free F, Cl or Br atom has its hydride's shift plus that lowering (an atom's from the DFT code's built-in PBE atom)."}, "check_against_measurements": "This reaction counts as unchecked, as the check had too few cases like it. On 30 measured transition metals' bond enthalpies (nearly all to F, Cl or methyl, and none of them to Zr or Hf), ωB97M-V is off by a mean of 18 kJ/mol (4.8%), and passes the marks that were set beforehand.", "check_of_the_search": "Of 139 random reactions that were searched again, with 2.5 times the effort and other random starts, 0 of 263 species and 2 of 32 saddles came out over 4 kJ/mol lower. The largest fall in a barrier was 41 kJ/mol (13%). The reaction enthalpies moved by a mean of 0.1 kJ/mol (0.04%). That leaves out 1 whose repeat hadn't ended.", "products_less_reactants": {"enthalpy_at_298_K_kJ_per_mol": {"ωB97M-V": 465.7, "PBE0-D3(BJ)": 465.0, "r²SCAN-D4": 466.6, "ωB97M(2)": 496.8, "CCSD(T)": 485.8}, "agreement": "The 5 values agree on its sign. They span 32 kJ/mol, or 7% of ωB97M-V's.", "its_parts_kJ_per_mol": {"ωB97M-V electronic energy": 483.5, "spin–orbit shift": -0.8, "PBE0-D3(BJ) zero-point energy": -20.8, "heating to 298 K": 3.8}, "PBE0-D3(BJ)_entropy_at_298_K_J_per_mol_K": 245, "ωB97M-V_Gibbs_energy_at_1_bar_kJ_per_mol": {"298 K": 393, "500 K": 342, "700 K": 293}, "D3(BJ)_dispersion's_part_of_PBE0's_value_kJ_per_mol": 24.2}, "the_broken_bond_in_PBE0-D3(BJ)": {"ligand": "acnac", "binds": "by 2 of its 2 possible donor atoms", "distances_Å": {"Pt–N": 2.024, "Pt–O": 1.983}, "sum_of_those_bonds'_orders": 0.92, "ligand's_intrinsic_charge_e": -0.38, "ligand's_Bader_charge_e": -0.44, "electronic_energy_to_part_the_unrelaxed_fragments_kJ_per_mol": 568, "their_relaxation_afterwards_kJ_per_mol": {"the rest": -24, "the ligand": -62}}, "ceilings_on_the_rate": {"method": "A rough ceiling, as no path was searched: the equilibrium constant, times the rate at which the two products would rejoin if every collision of hard spheres 5 Å across did so, and at most kT/h. A barrier to rejoining, a change of spin or the need to line up makes the real rate lower, perhaps by powers of ten. It's the forward rate alone, in the high-pressure limit, so a small molecule at a reactor's pressure can be far slower, and a surface far faster. The rates aren't checked against measurements, and an error of 10 kJ/mol changes one 8-fold at 300 °C. The methods share their entropies, whose error can be tenfold too, and isn't in the spread.", "200 °C": {"log10_of_the_rate_per_s": {"ωB97M-V": -28.9, "PBE0-D3(BJ)": -28.8, "r²SCAN-D4": -29.0, "ωB97M(2)": -32.3, "CCSD(T)": -31.1}, "spread_across_methods_in_powers_of_ten": 3.5, "in_ωB97M-V": {"set_by": "the products' parting", "ΔH_kJ_per_mol": 465, "log10_of_the_prefactor_of_exp(−ΔH/RT)_per_s": 22.4}}, "300 °C": {"log10_of_the_rate_per_s": {"ωB97M-V": -20.0, "PBE0-D3(BJ)": -19.9, "r²SCAN-D4": -20.0, "ωB97M(2)": -22.8, "CCSD(T)": -21.8}, "spread_across_methods_in_powers_of_ten": 2.9, "in_ωB97M-V": {"set_by": "the products' parting", "ΔH_kJ_per_mol": 464, "log10_of_the_prefactor_of_exp(−ΔH/RT)_per_s": 22.4}}, "400 °C": {"log10_of_the_rate_per_s": {"ωB97M-V": -13.7, "PBE0-D3(BJ)": -13.6, "r²SCAN-D4": -13.7, "ωB97M(2)": -16.1, "CCSD(T)": -15.2}, "spread_across_methods_in_powers_of_ten": 2.5, "in_ωB97M-V": {"set_by": "the products' parting", "ΔH_kJ_per_mol": 464, "log10_of_the_prefactor_of_exp(−ΔH/RT)_per_s": 22.3}}}, "species": [{"species": "Pt(acnac)2", "name": "bis(4-methylamino-3-penten-2-onato)platinum", "formula": "C12H20N2O2Pt", "spin": "singlet", "spins_tried": ["singlet", "triplet"], "starts_relaxed": {"by the learned potential": 38, "by DFT, until clearly higher": 4}, "in_PBE0-D3(BJ)": {"bonds_to_the_centre": [{"ligand": "acnac", "count": 2, "binds": "by 2 of its 2 possible donor atoms", "distances_Å": {"Pt–N": 2.024, "Pt–O": 1.983}, "sum_of_those_bonds'_orders": 0.92, "ligand's_intrinsic_charge_e": -0.38}], "angles_degrees": {"N–Pt–N": [180], "N–Pt–O": [88, 92], "O–Pt–O": [178]}, "centre's_charge_e": {"intrinsic": 0.76, "Bader": 0.89}, "dipole_moment_D": 0.14, "highest_filled_level_eV": -5.19, "orbital_gap_eV": 4.39, "zero_point_energy_kJ_per_mol": 814.2, "entropy_at_298_K_J_per_mol_K": 598, "strongest_harmonic_infrared_bands_[cm⁻¹,km/mol]": [[1462, 181], [1529, 188], [1585, 850], [1653, 370], [3031, 114]], "atoms_Å": "Pt 0.000 0.000 0.000; C 1.951 3.841 -0.666; C 1.223 2.690 -0.031; N 0.884 1.656 -0.757; C 1.184 1.717 -2.180; C 0.937 2.835 1.347; C 0.197 1.981 2.128; C -0.100 2.330 3.555; O -0.304 0.862 1.760; H 2.820 3.501 -1.230; H 1.303 4.375 -1.365; H 2.281 4.546 0.093; H 0.884 2.676 -2.604; H 2.254 1.578 -2.366; H 0.656 0.925 -2.694; H 1.294 3.738 1.820; H -1.181 2.386 3.700; H 0.274 1.540 4.210; H 0.348 3.278 3.845; C -1.483 -4.012 0.841; C -0.864 -2.821 0.165; N -0.890 -1.653 0.755; C -1.592 -1.568 2.026; C -0.299 -3.068 -1.108; C 0.228 -2.137 -1.969; C 0.701 -2.549 -3.329; O 0.366 -0.885 -1.737; H -2.571 -3.912 0.890; H -1.253 -4.922 0.292; H -1.125 -4.121 1.866; H -1.740 -0.529 2.288; H -1.012 -2.034 2.831; H -2.563 -2.063 1.974; H -0.334 -4.089 -1.460; H 1.753 -2.279 -3.448; H 0.584 -3.618 -3.495; H 0.138 -2.006 -4.091"}}, {"species": "Pt(acnac)", "name": "(4-methylamino-3-penten-2-onato)platinum", "formula": "C6H10NOPt", "spin": "doublet", "⟨S²⟩_in_ωB97M-V": 0.754, "spins_tried": ["doublet", "quartet"], "starts_relaxed": {"by the learned potential": 30, "by DFT, until clearly higher": 2}, "in_PBE0-D3(BJ)": {"bonds_to_the_centre": [{"ligand": "acnac", "count": 1, "binds": "by 2 of its 2 possible donor atoms", "distances_Å": {"Pt–N": 1.942, "Pt–O": 2.038}, "sum_of_those_bonds'_orders": 1.17, "ligand's_intrinsic_charge_e": -0.37}], "angles_degrees": {"N–Pt–O": [103]}, "centre's_charge_e": {"intrinsic": 0.37, "Bader": 0.39}, "centre's_intrinsic_spin_population": 0.72, "dipole_moment_D": 2.77, "highest_filled_level_eV": -5.19, "orbital_gap_eV": 3.44, "zero_point_energy_kJ_per_mol": 402.3, "entropy_at_298_K_J_per_mol_K": 439, "strongest_harmonic_infrared_bands_[cm⁻¹,km/mol]": [[1431, 86], [1457, 115], [1516, 144], [1558, 349], [1608, 132]], "atoms_Å": "Pt 0.000 0.000 0.000; C -3.965 -1.429 0.021; C -2.673 -0.740 0.358; N -1.655 -0.904 -0.462; C -1.788 -1.723 -1.652; C -2.657 0.035 1.542; C -1.656 0.791 2.146; C -1.967 1.508 3.428; O -0.456 0.963 1.737; H -4.726 -1.202 0.763; H -3.833 -2.513 -0.015; H -4.334 -1.116 -0.958; H -2.538 -1.316 -2.336; H -2.068 -2.751 -1.402; H -0.835 -1.749 -2.172; H -3.597 0.040 2.075; H -1.285 1.165 4.209; H -1.794 2.578 3.296; H -2.993 1.349 3.754"}}, {"species": "acnac", "name": "the neutral radical of the 4-methylamino-3-penten-2-onato ligand", "formula": "C6H10NO", "smiles": "C[N]C(C)=CC(C)=O", "spin": "doublet", "⟨S²⟩_in_ωB97M-V": 0.788}], "run_times": ["search over shapes, conformers and spins, with the learned potential OrbMol-v2, 3 runs (18 to 37 atoms): 53 to 486 s each on 4 vCPUs (AMD EPYC, Intel Xeon).", "PBE0-D3(BJ) relaxations and vibrations, in the DFT code (37 atoms): 2,753 s on 16 vCPUs (Intel Xeon).", "single points in four functionals, with PBE0's charges and bond orders, in the DFT code (37 atoms): 547 s on 16 vCPUs (AMD EPYC).", "PBE0-D3(BJ) relaxations and vibrations, in the DFT code, 2 runs (18 to 19 atoms): 93 to 840 s each on 8 vCPUs (AMD EPYC).", "single points in four functionals, with PBE0's charges and bond orders, in the DFT code, 2 runs (18 to 19 atoms): 47 to 1,031 s each on 8 vCPUs (AMD EPYC, Intel Xeon).", "PBE0 single points without and with spin–orbit coupling, in the DFT code (37 atoms): 66 s on 16 vCPUs (AMD EPYC).", "CCSD(T) in a triple-zeta basis, and MP2 in a quadruple-zeta one, in the DFT code, 2 runs (19 to 37 atoms): 106 to 209 s each on one H200.", "PBE0 single points without and with spin–orbit coupling, in the DFT code (19 atoms): 181 s on 8 vCPUs (AMD EPYC).", "PBE0 single points without and with spin–orbit coupling, in the DFT code (18 atoms): 147 s on 4 vCPUs (AMD EPYC).", "CCSD(T) in a triple-zeta basis, and MP2 in a quadruple-zeta one, in the DFT code, in which at least one calculation stopped for want of memory (18 atoms): 170 s on 16 vCPUs (AMD EPYC).", "CCSD(T) in a triple-zeta basis, and MP2 in a quadruple-zeta one, in the DFT code (18 atoms): 730 s on 32 vCPUs (AMD EPYC).", "PBE0-D3(BJ) single points of the two unrelaxed fragments, in the DFT code (19 atoms): 28 s on 16 vCPUs (AMD EPYC)."]}